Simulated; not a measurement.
{"formula": "Y5Mg24", "space_group": "I-43m", "property": "vacancy", "of": {"defect": "Y vacancy", "site": ["Y", "8c", 0.1876, 0.1876, 0.1876], "charge": 0}, "method": {"name": "r²SCAN supercell, relaxed in a fixed cell", "program": "dft", "known_error": "In 25 pure metals the vacancy's energy was 0.3 eV from the measured one on average and up to 1.1 eV off; no alloy or metallic compound was checked, and of magnetic compounds only two oxides, whose O vacancies were 0.3 and 0.9 eV too high."}, "notes": ["It is in a ferromagnetic supercell of 58 atoms that repeats every 11.3 Å.", "In the compound the chemical potential of Y is at most its element's, and wherever it is lower, the vacancy costs less by as much.", "An element's sites are numbered in the order in which the structure lists them."], "caution": "Some of these results are doubtful; see the notes after them.", "structure": {"cell": {"a": 11.255}, "sites": [["Y", "2a", 0, 0, 0], ["Y", "8c", 0.1876, 0.1876, 0.1876], ["Mg", "24g", 0.09, 0.09, 0.7189], ["Mg", "24g", 0.1438, 0.1438, 0.4683]], "relaxed_in": "r²SCAN", "starting_structure": "a calculated one from the Materials Project"}, "values": {"formation_energy_with_its_atom_put_in_its_element_eV": 1.74, "the_same_with_no_atom_moved_eV": 1.91, "element_as": "hcp Y (space group P6_3/mmc, ferromagnetic in r²SCAN, unlike the real metal; the moments lower that metal by about 40 meV per Y atom)", "change_of_net_moment_muB": null}, "ground_state": {"method": "r²SCAN", "program": "dft", "energy_above_hull_meV_per_atom": 10, "magnetic_order": "ferromagnetic", "kind_of_order_is_decided_in_this_method": false}, "notes_on_the_results": {"notes": ["Of the sites that DFT relaxed, the cheapest is Y2.", "Relaxing moves the nearest atoms: 15 Mg by between 0.23 Å inwards and 0.07 Å outwards; 1 Y by 0.01 Å outwards.", "It changes the crystal's net moment by −1.56 μB. The supercell loses most of its net moment, so a lone defect's effect on the moment may be very different.", "A learned potential (PET-OMat) gave DFT its first guesses, and found no other low minimum by pushing the atoms around this vacancy. Also relaxed: Y1, 0.67 eV higher (its largest move is Y's 0.11 Å). That comparison is only on the relaxation's coarser k-points.", "The remaining notes are on the crystal's structure and ground state.", "The magnetic order is undecided, since the lowest states are too close to rank with confidence. DFT often gives a metal weak moments that the real one lacks, so this one's may not be real."]}, "run_times": {"this_property": ["The learned potential PET-OMat, relaxations of a supercell with a vacancy (57 atoms, 2 defect positions): 34 s on 16 vCPUs (Intel Xeon).", "r²SCAN relaxation in a fixed cell, 6 runs (3×3×3 k-mesh, spin-polarised): from 59 s (57 atoms, 3 steps) to 2.6 min (58 atoms, 4 steps) on 16 vCPUs (AMD EPYC), summing to 11 min.", "r²SCAN single point, 6 runs: from 15 s (57 atoms, 3×3×3 k-mesh) to 85 s (29 atoms, 250 k-points, spin-polarised) on 16 vCPUs, summing to 5.1 min.", "Together these used 4.5 vCPU-hours.", "Its runs, timed or not, include those on the perfect crystal, but not any shared ones behind its element's energy."]}}